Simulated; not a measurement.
{"formula": "AgCuBr4", "space_group": "C2/c", "property": "effective masses", "method": {"name": "r²SCAN+rVV10 without spin–orbit coupling or phonons, as the bare bands' conductivity masses, averaged over each edge's carriers at 300 K", "program": "The DFT code and BoltzTraP2 26.3.1", "known_error": "We have no test on magnets, whose masses depend strongly on the functional."}, "notes": ["A carrier's mass is the harmonic mean over directions.", "The distance to the next band is the least at one k-point, among the states within 0.1 eV of the edge.", "The masses are averaged over magnetic domains.", "The moments are held in their order, which a real crystal may have lost at 300 K. Another order, even of nearly the same energy, can halve or double a heavy mass.", "Values are capped at 50 mₑ. A heavier mass is only rough, and the interpolation's noise can make it far too light.", "The remaining notes are on the crystal's structure and ground state.", "r²SCAN binds monovalent Cu in halides too weakly against divalent Cu and the metal, by 0.3 to 0.5 eV for each Cu atom in our tests against measurement. So it makes the real CuCl, CuBr and CuI unstable, and halides with less Cu too stable.", "A non-collinear magnetic order, of which none was calculated, may be lower.", "Without a U, the gap in r²SCAN+rVV10 of a compound with moments on an open d shell can be several times too narrow.", "r²SCAN+rVV10 can choose the wrong magnetic order, or give one to a crystal that really has none."], "caution": "Some of these results are doubtful; see the notes after them.", "values": {"electron_mass_mₑ": 1.1, "electron_masses_by_direction_mₑ": {"along a": 0.43, "along b": 2.1, "normal to the ab plane": "over 50"}, "electron_mass_within_layers_mₑ": 0.85, "electron_density_of_states_mass_mₑ": 3.8, "effective_density_of_conduction_states_at_300_K_per_cm3": 1.8e+20, "distance_to_the_next_conduction_band_of_its_spin_eV": 0.0, "hole_mass_mₑ": 1.0, "hole_masses_by_direction_mₑ": {"along a": 0.52, "along b": 1.1, "normal to the ab plane": 27}, "hole_mass_within_layers_mₑ": 1.0, "hole_density_of_states_mass_mₑ": 3.5, "effective_density_of_valence_states_at_300_K_per_cm3": 1.7e+20, "distance_to_the_next_valence_band_of_its_spin_eV": 0.01}, "structure": {"cell": {"a": 7.215, "b": 14.177, "c": 7.289, "beta": 119.95}, "sites": [["Ag", "4e", 0, 0.1809, 0.25], ["Cu", "4e", 0, 0.6837, 0.25], ["Br", "8f", 0.2368, 0.1936, 0.753], ["Br", "8f", 0.2301, 0.438, 0.7488]], "relaxed_in": "r²SCAN+rVV10", "starting_structure": "a calculated one from the Alexandria database"}, "ground_state": {"method": "r²SCAN+rVV10", "program": "dft", "energy_above_hull_meV_per_atom": 11, "magnetic_order": "antiferromagnetic"}, "notes_on_the_results": {"notes": ["Electrons: 0.43 mₑ along a, 2.07 along b and 120 normal to the ab plane, with a harmonic mean of 1.06. Within the layers the mass runs from 0.43 mₑ along a to 120 normal to the ab plane, with a harmonic mean of 0.85. Their density-of-states mass, with all bands and valleys, is 3.76 mₑ. At the edge's own wavevector, the next band of its spin lies 0.05 eV higher. Among the states within 0.1 eV of the edge, that vertical distance falls to zero.", "The gap of these bands, 0.18 eV, is well under HSE06's, 0.99, but HSE06 can overstate the gaps of such compounds, so either may be the nearer.", "The real crystal may be a metal, without these band edges.", "The magnetic cell is twice as large as the crystal's primitive cell. That folds the bands, so the next band can be the same one, brought from another wavevector.", "The remaining notes are on the crystal's structure and ground state.", "In its magnetic order, a distortion strains the crystal by up to 0.8% and shifts atoms by up to 0.03 Å, which is averaged out in the structure that is given."]}, "run_times": {"this_property": ["r²SCAN+rVV10 single point with band energies, 10 runs (24 atoms, 168 k-points, spin-polarised): from 50 s (bands at 2 k-points) to 3.5 min (bands at 160 k-points) on 16 vCPUs, summing to 22 min.", "BoltzTraP2, band interpolation and Boltzmann transport (24 atoms, 14 bands, 720 irreducible k-points): 28 s on 4 vCPUs (Intel Xeon).", "Together these used 5.9 vCPU-hours."]}}